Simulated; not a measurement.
{"formula": "KLiReBr6", "space_group": "P-31c", "property": "band gap", "method": {"name": "HSE06, without phonons or spin–orbit coupling", "program": "dft", "known_error": "In our one test on a magnet of a 4d or 5d metal HSE06's gap was about 2 eV wider than the measured one, and in 44 magnetic insulators of 3d metals it missed by 0.7 eV on average."}, "notes": ["Whether the gap is direct is judged in the zone of the magnetic cell, which is twice as large as the crystal's primitive cell and folds its bands.", "Excitations within a partly filled d shell can absorb light far below this gap.", "Spin–orbit coupling, which is left out, may change this gap.", "The remaining notes are on the crystal's structure and ground state.", "The magnetic orders were compared without spin–orbit coupling, which is strong on Re, and can change which is lowest.", "r²SCAN+rVV10 can choose the wrong magnetic order, or give one to a crystal that really has none."], "caution": "The crystal's structure or ground state is in some doubt; see the notes after the results.", "values": {"band_gap_eV": 2.87, "gap_type": "indirect, but nearly direct", "least_direct_gap_eV": 2.89, "band_gap_with_spin_orbit_eV": null}, "structure": {"cell": {"a": 6.773, "c": 13.948}, "sites": [["K", "2b", 0, 0, 0], ["Li", "2c", "1/3", "2/3", 0.25], ["Re", "2d", "2/3", "1/3", 0.25], ["Br", "12i", 0.0195, 0.376, 0.6451]], "relaxed_in": "r²SCAN+rVV10", "starting_structure": "a calculated one from the Alexandria database"}, "ground_state": {"method": "r²SCAN+rVV10", "program": "dft", "energy_above_hull_meV_per_atom": 49, "band_gap_eV": 1.88, "band_gap_with_spin_orbit_eV": 1.63, "magnetic_order": "antiferromagnetic"}, "notes_on_the_results": {"notes": ["HSE06 with spin–orbit coupling isn't set up here for magnets. The change that the coupling makes in r²SCAN+rVV10 would leave a gap of 2.61 eV, but what it does to this partly filled shell there needn't hold in HSE06.", "The remaining notes are on the crystal's structure and ground state.", "The ground state's band edges weren't searched for again with spin–orbit coupling, so its gap with that may be too wide."]}, "run_times": {"this_property": ["HSE06 single point with band energies (36 atoms, 6 k-points, bands at 6 k-points, spin-polarised): 2.2 min on 32 vCPUs (Intel Xeon)."]}}